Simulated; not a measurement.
{"formula": "AgCrTe2", "space_group": "R3m", "property": "altermagnetism and spin splitting", "method": {"name": "r²SCAN+rVV10", "program": "dft", "known_error": "Its classing of a given order agreed with a second analysis for all 137 antiferromagnets in our tests, so it is as sure as the calculated order and structure."}, "notes": ["The values leave out spin–orbit coupling.", "The remaining notes are on the crystal's structure and ground state.", "r²SCAN+rVV10 can choose the wrong magnetic order, or give one to a crystal that really has none."], "caution": "The crystal's structure or ground state is in some doubt; see the notes after the results.", "values": {"is_altermagnet": false, "largest_spin_moment_within_a_sphere_μB": 3.18}, "structure": {"cell": {"a": 4.056, "c": 21.766}, "sites": [["Ag", "3a", 0, 0, 0], ["Cr", "3a", 0, 0, 0.1455], ["Te", "3a", 0, 0, 0.4092], ["Te", "3a", 0, 0, 0.877]], "relaxed_in": "r²SCAN+rVV10", "starting_structure": "a calculated one from the Materials Project"}, "ground_state": {"method": "r²SCAN+rVV10", "program": "dft", "energy_above_hull_meV_per_atom": 39, "magnetic_order": "antiferromagnetic"}, "notes_on_the_results": {"notes": ["In the calculated order, spins are parallel out to 7.02 Å, and opposed in all of the Cr–Cr pairs at 7.62 Å and in none at 8.11 Å. The real crystal's pattern can be another.", "It isn't an altermagnet, since a translation takes one spin's atoms to the other's, which makes the two spins' bands the same at every k-point. None of the orders that were searched is one.", "The remaining notes are on the crystal's structure and ground state.", "Calculated moments can open a gap as narrow as this crystal's in one that is really a metal, as r²SCAN's do in TaSe₂, though a real gap may also be wider."]}}